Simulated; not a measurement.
{"material": "amorphous SiO₂/largely crystalline HfO₂ with an oxide layer of 50% Sm and 50% Sr", "family": "dipole layers between amorphous silica and largely crystalline hafnia", "design": {"dopant": "Sm", "codopant": "Sr", "share": 50}, "added_cations_1e14_per_cm2": {"Sm": 3.63, "Sr": 3.63}, "method": "Learned potentials made this structure. NEP89 quenched the two films, and PET-MAD relaxed them, and then, with every mass set to 25 u, melted the middle of the stack at 5000 K, held it at 3200 K for 4.5 ps, cooled it to 1400 K in 9 ps and then to 100 K, and relaxed it. r²SCAN in our DFT code at 500 eV (PAW, Γ point, dipole correction) then relaxed it for up to 12 steps, towards 0.12 eV/Å. Atoms tagged 0 stayed where the potentials put them, and those tagged 2 moved as one body. The undoped stacks' and crystalline oxides' values were calculated beforehand in our DFT code, with the same PAW files. A threshold shift is the vacuum step of a blank, which is the same stack with a layer of HfO₂, less this stack's. The learned potential is poor for open 4f shells, so it melted Y in place of Sm, and only the DFT relaxation tells the two apart. There Sm is trivalent, with its 4f electrons held in the core, so their levels are left out of the gap.", "check_against_measurements": "This method missed its check: for six elements, differences between mean shifts were 0.32 V off, where 0.25 was allowed and predicting no change gives 0.44. That supports a large change's direction, and not its size. The other quantities are unchecked. No measured shift was compared for Sm. Measured with Sr alone, in other stacks: the most negative of five caps of unknown dose (Kirsch et al., Applied Physics Letters, 2008), whose shifts were 0.25 to 0.6 V in size (Sivasubramani et al., VLSI Symposium 2007).", "limits": "There is no silicon channel, gate metal or fixed charge, and the layer was put at the interface by hand. The potentials have no explicit long-range electrostatics. PET-MAD's energies favour large dipoles more than r²SCAN's do, so it probably exaggerates differences between layers. The slab's free faces can set its gap. The melt's height is fixed by an assumed volume for each oxide, which the added thickness mostly repeats.", "note": "This is one small glass. Its step scatters from glass to glass by 0.6 to 1.2 V, depending on the layer, so only the mean of many is a prediction. A state's shares are as our DFT code divides it among the atoms, and another division would give other shares.", "caution": "Some of these results are doubtful; see the notes after them.", "zero_of_the_shifts": "The blank only adds HfO₂ to HfO₂, which should shift nothing, yet its vacuum step lies 0.26 ± 0.05 V from that of the stack with no layer, for an unknown cause. So the zero of these shifts is unsure by about that much, and those from the blank were mostly more negative than the measured ones.", "threshold_shift_of_all_cells_V": {"mean": -0.923, "standard_error": 0.067, "cells": 128, "mean_from_the_stack_with_no_layer": -0.659}, "r2SCAN": {"vacuum_step_hafnia_less_silica_eV": -0.942, "slab_gap_eV": 4.319, "highest_filled_state_shares": {"O": 0.94, "Si": 0.0, "Hf": 0.03, "Sm": 0.02, "Sr": 0.0}, "lowest_empty_state_shares": {"O": 0.41, "Si": 0.0, "Hf": 0.58, "Sm": 0.01, "Sr": 0.0}, "threshold_shift_V": -0.324, "largest_force_left_eV_per_angstrom": 0.113, "dopants": {"Sm": {"effective_coordination_number": 5.35, "oxygen_bond_angstrom": 2.334, "share_of_its_oxygens_on_Si": 0.72, "share_of_its_oxygens_on_Hf": 0.33}, "Sr": {"effective_coordination_number": 5.52, "oxygen_bond_angstrom": 2.542, "share_of_its_oxygens_on_Si": 0.5, "share_of_its_oxygens_on_Hf": 0.6}}, "Si_O_Si_bridges": 41, "oxygens_on_one_Si": 14, "O_O_bonds": 0}, "structure_from_the_learned_potentials": {"cell_angstrom": [10.5, 10.5, 29.0], "elements": "O O Si O O O O O O Si Si O Si Si Si O O O Si O O O Si O O O Si Si O O Si O O O Si O Si O O Si O O O O O Si O Si O Si Si O O Si Si Si O O O O O Si O O O O Si Si O O O O Hf O O Hf Hf O O Hf O O O Hf O O O O O O O O O Hf O O O Hf Hf O O Hf O Hf O O Hf O Hf O Hf O O O Hf O Hf Hf O O O O O Hf Hf O Hf Hf Hf Hf O O O O O O Hf O O O O Hf O O Sm Sr O O Sm O Sr Sr O O O O O Sm Sm O Sr O", "tags": "011110111000001011111011111000010110111000100010011000110110111011010101211221211111222112112222112221111222212121111222221121121111112211222222111111111111111111", "positions_angstrom": [[4.499, 5.243, 7.952], [2.1, 2.82, 9.62], [6.518, 5.784, 11.807], [9.84, 3.506, 12.178], [5.107, 3.065, 16.956], [5.368, 9.921, 7.782], [8.451, 1.382, 13.958], [1.189, 8.114, 9.593], [8.969, 7.989, 9.785], [0.792, 3.009, 8.602], [7.914, 2.068, 6.328], [8.447, 5.785, 8.461], [2.76, 0.124, 5.588], [0.438, 2.083, 5.818], [7.873, 6.792, 9.561], [2.792, 8.955, 5.174], [1.797, 9.986, 13.707], [6.282, 7.056, 9.14], [1.4, 8.711, 12.817], [0.07, 8.84, 11.854], [1.294, 7.351, 13.759], [0.823, 3.657, 5.433], [2.707, 8.182, 10.183], [5.919, 1.14, 9.773], [6.045, 7.284, 12.342], [8.672, 1.212, 11.364], [2.258, 2.186, 11.111], [3.788, 9.513, 7.975], [1.086, 4.467, 7.884], [6.609, 2.054, 5.323], [2.963, 7.455, 6.005], [3.627, 6.882, 9.871], [4.731, 3.863, 5.698], [6.194, 1.446, 12.346], [4.934, 6.083, 9.356], [4.02, 1.155, 5.169], [2.176, 3.036, 14.05], [0.713, 2.616, 14.593], [2.645, 8.336, 11.797], [8.201, 5.135, 7.004], [9.337, 1.757, 5.575], [6.716, 5.608, 6.435], [0.845, 1.408, 11.372], [8.079, 3.522, 7.032], [2.84, 0.066, 7.207], [6.01, 0.874, 8.198], [5.383, 5.228, 10.713], [5.057, 2.26, 5.856], [9.622, 5.495, 6.234], [9.921, 2.25, 11.147], [5.195, 0.813, 11.177], [3.342, 8.028, 7.482], [1.396, 0.926, 5.128], [5.08, 5.308, 6.423], [6.48, 2.227, 16.575], [7.735, 0.79, 12.651], [7.493, 1.018, 7.519], [3.694, 1.433, 11.278], [2.53, 4.57, 14.483], [1.676, 6.366, 6.022], [0.163, 6.316, 11.135], [5.883, 8.886, 12.622], [10.009, 2.817, 9.598], [4.261, 6.503, 5.624], [3.398, 9.507, 9.536], [7.87, 6.027, 10.977], [0.707, 5.04, 6.371], [10.412, 7.794, 10.58], [0.707, 1.94, 7.4], [2.252, 3.303, 12.354], [5.08, 1.998, 7.468], [5.23, 9.707, 11.386], [8.98, 4.63, 22.334], [5.523, 1.985, 19.728], [8.985, 10.09, 20.215], [3.728, 2.043, 23.439], [7.228, 2.044, 23.441], [8.955, 2.086, 19.948], [5.477, 5.992, 23.814], [1.968, 9.156, 18.065], [1.926, 10.172, 20.097], [5.881, 6.898, 18.59], [3.463, 7.945, 19.049], [9.158, 8.766, 18.616], [0.224, 8.766, 22.058], [8.981, 3.187, 23.863], [3.728, 8.765, 22.054], [7.417, 4.753, 18.103], [9.87, 5.565, 14.522], [3.732, 6.044, 21.855], [4.893, 8.725, 16.502], [0.577, 7.835, 19.029], [7.222, 8.764, 22.056], [8.972, 9.878, 22.341], [7.226, 6.045, 21.855], [8.973, 0.744, 23.813], [1.97, 5.233, 20.127], [0.112, 6.057, 19.7], [5.476, 9.882, 22.344], [7.232, 3.515, 22.047], [1.977, 3.185, 23.857], [0.315, 1.065, 19.593], [6.001, 0.902, 15.799], [5.575, 5.018, 17.208], [8.963, 4.724, 20.211], [0.228, 6.046, 21.854], [5.48, 4.632, 22.332], [5.477, 0.747, 23.82], [0.225, 7.289, 23.444], [0.094, 10.146, 18.096], [3.726, 7.29, 23.444], [3.847, 10.417, 18.188], [8.972, 8.433, 23.868], [5.422, 4.995, 20.24], [9.006, 3.426, 18.464], [8.725, 7.231, 19.816], [7.234, 5.899, 19.768], [0.226, 2.042, 23.437], [1.976, 5.99, 23.81], [3.73, 3.514, 22.045], [1.976, 0.743, 23.81], [0.224, 0.795, 21.854], [7.358, 9.671, 12.85], [7.188, 0.858, 19.687], [7.223, 7.289, 23.445], [8.918, 7.696, 16.913], [10.372, 7.349, 15.548], [1.976, 9.877, 22.338], [5.266, 8.878, 18.415], [3.748, 6.081, 19.684], [7.237, 9.688, 18.234], [1.554, 7.725, 16.562], [2.111, 2.178, 19.448], [3.696, 5.282, 17.864], [3.734, 0.795, 21.856], [1.976, 8.433, 23.866], [3.758, 1.095, 19.8], [10.436, 4.919, 18.083], [7.224, 0.795, 21.857], [0.228, 3.515, 22.043], [5.473, 8.436, 23.872], [1.98, 4.629, 22.332], [8.976, 5.992, 23.812], [5.479, 3.189, 23.858], [0.791, 5.311, 12.825], [7.311, 9.269, 15.54], [5.398, 5.66, 15.454], [7.5, 1.955, 17.829], [8.655, 3.747, 14.05], [7.231, 3.328, 15.63], [1.911, 3.592, 17.413], [3.53, 7.07, 15.134], [6.87, 4.718, 12.945], [5.031, 9.071, 13.963], [9.781, 9.092, 14.881], [2.056, 10.429, 16.417], [10.456, 2.226, 17.834], [3.981, 0.029, 15.386], [0.411, 0.409, 15.131], [3.317, 1.99, 14.48], [5.133, 3.612, 14.126], [5.527, 9.966, 20.23]]}, "structure_after_r2SCAN": {"cell_angstrom": [10.5, 10.5, 29.0], "elements": "O O Si O O O O O O Si Si O Si Si Si O O O Si O O O Si O O O Si Si O O Si O O O Si O Si O O Si O O O O O Si O Si O Si Si O O Si Si Si O O O O O Si O O O O Si Si O O O O Hf O O Hf Hf O O Hf O O O Hf O O O O O O O O O Hf O O O Hf Hf O O Hf O Hf O O Hf O Hf O Hf O O O Hf O Hf Hf O O O O O Hf Hf O Hf Hf Hf Hf O O O O O O Hf O O O O Hf O O Sm Sr O O Sm O Sr Sr O O O O O Sm Sm O Sr O", "tags": "011110111000001011111011111000010110111000100010011000110110111011010101211221211111222112112222112221111222212121111222221121121111112211222222111111111111111111", "positions_angstrom": [[4.499, 5.243, 7.952], [2.066, 2.784, 9.64], [6.399, 5.634, 11.756], [9.665, 3.272, 12.063], [4.76, 2.589, 16.797], [5.368, 9.921, 7.782], [8.404, 1.09, 13.856], [1.101, 8.188, 9.512], [8.828, 7.997, 9.747], [0.792, 3.009, 8.602], [7.914, 2.068, 6.328], [8.447, 5.785, 8.461], [2.76, 0.124, 5.588], [0.438, 2.083, 5.818], [7.795, 6.748, 9.562], [2.792, 8.955, 5.174], [1.514, 9.869, 13.756], [6.212, 7.027, 9.146], [1.199, 8.638, 12.776], [-0.1, 8.772, 11.782], [1.061, 7.237, 13.638], [0.823, 3.657, 5.433], [2.605, 8.199, 10.149], [5.86, 1.108, 9.77], [5.895, 7.111, 12.295], [8.577, 0.968, 11.249], [2.158, 2.025, 11.081], [3.788, 9.513, 7.975], [1.086, 4.467, 7.884], [6.609, 2.054, 5.323], [2.963, 7.455, 6.005], [3.551, 6.898, 9.862], [4.731, 3.863, 5.698], [6.13, 1.255, 12.322], [4.856, 6.078, 9.351], [4.02, 1.155, 5.169], [1.878, 2.909, 14.051], [0.391, 2.551, 14.588], [2.478, 8.346, 11.76], [8.201, 5.135, 7.004], [9.337, 1.757, 5.575], [6.716, 5.608, 6.435], [0.751, 1.21, 11.222], [8.079, 3.522, 7.032], [2.84, 0.066, 7.207], [6.01, 0.874, 8.198], [5.27, 5.134, 10.641], [5.057, 2.26, 5.856], [9.622, 5.495, 6.234], [9.811, 2.037, 11.026], [5.119, 0.678, 11.135], [3.342, 8.028, 7.482], [1.396, 0.926, 5.128], [5.08, 5.308, 6.423], [6.135, 1.768, 16.436], [7.659, 0.529, 12.561], [7.493, 1.018, 7.519], [3.624, 1.322, 11.281], [2.235, 4.457, 14.377], [1.676, 6.366, 6.022], [0.068, 6.278, 10.862], [5.715, 8.71, 12.532], [9.967, 2.728, 9.528], [4.261, 6.503, 5.624], [3.332, 9.517, 9.516], [7.769, 5.936, 10.96], [0.707, 5.04, 6.371], [10.307, 7.799, 10.456], [0.707, 1.94, 7.4], [2.064, 3.082, 12.35], [5.08, 1.998, 7.468], [5.137, 9.567, 11.28], [8.492, 4.089, 22.223], [5.065, 1.454, 19.628], [8.498, 9.548, 20.114], [3.24, 1.502, 23.329], [6.74, 1.503, 23.331], [8.529, 1.555, 19.824], [4.989, 5.451, 23.704], [1.533, 8.672, 17.985], [1.459, 9.646, 20.0], [5.433, 6.372, 18.48], [3.025, 7.432, 18.946], [8.708, 8.238, 18.505], [-0.264, 8.225, 21.947], [8.493, 2.646, 23.753], [3.24, 8.224, 21.944], [6.952, 4.218, 18.01], [9.612, 5.436, 14.31], [3.244, 5.503, 21.745], [4.509, 8.263, 16.38], [0.122, 7.303, 18.909], [6.734, 8.223, 21.946], [8.485, 9.337, 22.23], [6.738, 5.504, 21.745], [8.486, 0.203, 23.703], [1.492, 4.702, 20.0], [-0.368, 5.533, 19.587], [4.988, 9.341, 22.233], [6.744, 2.974, 21.937], [1.489, 2.644, 23.747], [-0.144, 0.538, 19.486], [5.707, 0.461, 15.621], [5.128, 4.545, 17.111], [8.488, 4.181, 20.102], [-0.26, 5.505, 21.744], [4.993, 4.091, 22.222], [4.989, 0.206, 23.71], [-0.263, 6.748, 23.333], [-0.38, 9.634, 18.011], [3.238, 6.749, 23.333], [3.438, 9.898, 18.095], [8.484, 7.892, 23.758], [4.935, 4.477, 20.132], [8.542, 2.898, 18.339], [8.254, 6.684, 19.666], [6.765, 5.354, 19.669], [-0.262, 1.501, 23.327], [1.488, 5.449, 23.7], [3.242, 2.973, 21.935], [1.488, 0.202, 23.7], [-0.264, 0.254, 21.744], [7.213, 9.44, 12.758], [6.73, 0.319, 19.576], [6.735, 6.748, 23.334], [8.565, 7.274, 16.735], [10.061, 7.118, 15.38], [1.488, 9.336, 22.228], [4.828, 8.353, 18.3], [3.268, 5.562, 19.577], [6.788, 9.168, 18.125], [1.229, 7.315, 16.454], [1.638, 1.64, 19.338], [3.247, 4.766, 17.759], [3.246, 0.254, 21.746], [1.488, 7.892, 23.756], [3.309, 0.565, 19.7], [9.959, 4.392, 17.976], [6.736, 0.254, 21.747], [-0.26, 2.974, 21.933], [4.985, 7.895, 23.762], [1.492, 4.088, 22.222], [8.489, 5.451, 23.702], [4.991, 2.648, 23.748], [0.569, 5.156, 12.592], [6.896, 8.801, 15.461], [5.055, 5.21, 15.36], [7.067, 1.426, 17.736], [8.492, 3.494, 14.029], [6.965, 2.857, 15.545], [1.468, 3.121, 17.348], [3.216, 6.684, 14.994], [6.68, 4.524, 12.868], [4.809, 8.863, 13.833], [9.406, 8.856, 14.806], [1.612, 10.077, 16.472], [9.984, 1.692, 17.626], [3.538, -0.292, 15.309], [-0.095, 0.27, 15.26], [2.964, 1.858, 14.576], [4.928, 3.243, 13.931], [5.062, 9.433, 20.124]]}, "notes_on_the_results": {"known_limit": "Where our DFT code holds a lanthanide's 4f shell in the core, it uses pslibrary's PAW files with an added f projector. That projector was set by agreement with VASP, so a repeat in VASP isn't wholly independent. "}, "run_times": ["melt and quench of 2 cells with the learned potential PET-MAD, 64 runs (162 atoms): 2,085 to 5,682 s each on 4 vCPUs (AMD EPYC, Intel Xeon).", "r²SCAN relaxation in our DFT code, 128 runs (162 atoms): 158 to 825 s each on 16 vCPUs (AMD EPYC, Intel Xeon).", "HSE06 single point in our DFT code, 4 runs (162 atoms): 717 to 1,024 s each on 16 vCPUs (Intel Xeon)."]}